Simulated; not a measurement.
{"formula": "V3O5F3", "space_group": "Cc", "property": "surface energy and band edges", "of": {"face": "(1 0 0)", "terminations": ["half a plane of O, with F at 0.16 Å, V at 1.12 Å, 2 O (out of O3F) at 2.18 Å and V at 3.37 Å beneath it as cut", "OF (out of O3F), with V at 0.93 Å, half a plane of O at 2.12 Å and F at 2.26 Å beneath it as cut"]}, "method": {"name": "r²SCAN+U (U = 1 eV on V) on a slab", "program": "dft"}, "notes": ["The cut isn't flat, but goes round some atoms.", "The cut breaks 7.2 V–O (2.02 to 2.08 Å) bonds per nm², for the two new faces together.", "The slab's two sides differ, so its energy and stress are their means, and any pair of numbers is in the order of the terminations.", "With a U, the d or f electrons at a face may have several states, and no other was sought.", "The slab is bare and stoichiometric. A learned potential (PET-OMat) chose its cut.", "The remaining notes are on the crystal's structure and ground state.", "r²SCAN+U can choose the wrong magnetic order, or give one to a crystal that really has none.", "A U can give moments to a compound with one d electron that really has none, as it does the metal SrVO₃, and VO₂, whose ions really pair."], "caution": "Some of these results are doubtful; see the notes after them.", "structure": {"cell": {"a": 8.982, "b": 11.379, "c": 4.89, "beta": 91.41}, "sites": [["V", "4a", 0, 0.0898, 0], ["V", "4a", 0.0137, 0.4036, 0.5782], ["V", "4a", 0.2632, 0.1648, 0.5588], ["O", "4a", 0.1328, 0.0711, 0.6992], ["O", "4a", 0.1382, 0.3035, 0.6678], ["O", "4a", 0.3915, 0.169, 0.8732], ["O", "4a", 0.3852, 0.3061, 0.4159], ["O", "4a", 0.4002, 0.0742, 0.3786], ["F", "4a", 0.1204, 0.4616, 0.2692], ["F", "4a", 0.1479, 0.1737, 0.2083], ["F", "4a", 0.4078, 0.4536, 0.8407]], "relaxed_in": "r²SCAN+U (U = 1 eV on V)", "starting_structure": "a calculated one from the Alexandria database", "slab": {"atoms": 110, "thickness_A": 22.4, "surface_cell": {"a": 4.89, "b": 11.38, "gamma": 90.0}}}, "values": {"mean_surface_energy_J_per_m2": null, "ionisation_energy_eV": null, "electron_affinity_eV": null}, "ground_state": {"method": "r²SCAN+U", "program": "dft", "energy_above_hull_meV_per_atom": 47, "magnetic_order": "ferromagnetic"}, "notes_on_the_results": {"notes": ["As cut, the slab has an electric field inside, from a polar cut or from charge that passes between its sides, and it wasn't relaxed. Another termination of this face needn't have one. Such a field tilts a slab's levels, and makes its energy depend on its thickness. So its figures are unreliable, and none is given as a value."], "on_the_method": {"known_error": "None applies, since it gives no value."}}, "run_times": {"this_property": ["The learned potential PET-OMat, first guess at the structure, which DFT may not use (22 atoms): 13 s on 4 vCPUs (AMD EPYC).", "The learned potential PET-OMat, screening and relaxations of candidate slabs, 6 runs: from 2.2 min (at most 96 atoms, 1 face) to 9.4 min (at most 96 atoms, 13 faces) on 16 vCPUs (AMD EPYC), summing to 25 min.", "r²SCAN+U single point, 19 runs (spin-polarised): from 25 s (22 atoms, 120 k-points) to 15 min (132 atoms, 12 k-points, cell with vacuum) on 16 vCPUs (AMD EPYC), summing to 71 min.", "r²SCAN+U single point, 3 runs (spin-polarised, cell with vacuum): from 8.9 min (110 atoms, 60 k-points) to 21 min (132 atoms, 48 k-points) on 32 vCPUs (AMD EPYC), summing to 43 min.", "r²SCAN+U relaxation in a fixed cell, 4 runs (spin-polarised): from 93 s (22 atoms, 144 k-points, 7 steps) to 10 min (44 atoms, 15 k-points, cell with vacuum, 30 steps) on 16 vCPUs (AMD EPYC), summing to 20 min.", "r²SCAN+U single point with band energies, 2 runs (spin-polarised): 18 s (22 atoms, 90 k-points, bands at 1 k-point) and 3.6 min (66 atoms, 24 k-points, bands at 29 k-points, cell with vacuum) on 16 vCPUs (AMD EPYC).", "r²SCAN+U single point with band energies (22 atoms, 30 k-points, bands at 1 k-point, spin-polarised): 22 s on 4 vCPUs (AMD EPYC).", "HSE06 single point with band energies (22 atoms, 30 k-points, bands at 2 k-points, spin-polarised): 58 s on 16 vCPUs (AMD EPYC).", "HSE06 single point (44 atoms, 8 k-points, spin-polarised, cell with vacuum): 54 min on 16 vCPUs (AMD EPYC).", "Together these used 69 vCPU-hours.", "These runs were for 6 cuts of its faces together."]}}